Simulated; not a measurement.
{"formula": "Sr3WO6", "space_group": "P2_1/c", "property": "lattice thermal conductivity", "of": {"temperature_K": 600}, "method": {"name": "the phonons' Boltzmann equation with three-phonon, four-phonon and isotope scattering, and wave-like tunnelling between branches, on forces from r²SCAN", "program": "The DFT code, phono3py 4.13 and FourPhonon 1.3, with our own scripts for the force constants", "known_error": "In our tests near 300 K, some in PBEsol, crystals that were too anharmonic for this method or had imaginary modes came out at 0.3 to 4 times the measured value."}, "notes": ["The crystal is taken as perfectly ordered, and any mixing of its elements on one kind of site, as in a solid solution, would usually lower the conductivity, and greatly if their masses differ widely.", "An element's sites are numbered in the order in which the structure lists them.", "Wavevectors q are in the reciprocal axes of the conventional cell.", "The values leave out spin–orbit coupling.", "The remaining notes are on the crystal's structure and ground state.", "In a wide-gap oxide of Ti, V, Nb, Ta, Mo or W, the gap in r²SCAN is typically 0 to 15% below the measured edge of absorption, by our tests."], "caution": "Some of these results are doubtful; see the notes after them.", "structure": {"cell": {"a": 5.821, "b": 6.07, "c": 10.18, "beta": 124.89}, "sites": [["Sr", "2a", 0, 0, 0], ["Sr", "4e", 0.2314, 0.0519, 0.7454], ["W", "2d", 0.5, 0, 0.5], ["O", "4e", 0.1858, 0.1731, 0.4552], ["O", "4e", 0.2697, 0.7371, 0.4355], ["O", "4e", 0.385, 0.0467, 0.2828]], "relaxed_in": "r²SCAN", "starting_structure": "a calculated one from the Materials Project"}, "values": {"conductivity_W_per_m_K": null}, "ground_state": {"method": "r²SCAN", "program": "dft", "energy_above_hull_meV_per_atom": 6, "magnetic_order": "none"}, "notes_on_the_results": {"notes": ["The conductivity isn't settled, since at 600 K the calculated widths of its phonons are on average 11.6% of their frequencies, and we trust this perturbation theory only up to 8%. The fitted force constants give no imaginary phonon.", "The solution itself came to 1.17 W/(m K), as a mean over directions. That and the figures below may be far off, and count as no values. In our tests, crystals that were too anharmonic mostly came out at 0.4 to 0.9 times their measured conductivities, but CuI at 4 times. The force constants were fitted to the forces in 70 randomly displaced supercells, with Born charges found by perturbation theory with r²SCAN.", "By direction, the solution came to 1.14 W/(m K) along a, 1.12 along b and 1.17 along c, and its principal values are 1.12, 1.13 and 1.26. The lowest lies along b.", "The heat capacity is 2.65 MJ/(m³ K). In displacements as large as classical thermal motion's, the cubic forces are 23% of the harmonic ones. The strongest bonds set that figure, which says little of a loosely held atom. Over all the modes, most of which carry little heat, the phonons' widths are on average 11.6% of their frequencies. Four-phonon collisions make 26% of the scattering of those that carry the heat.", "Half of the heat is carried by phonons below 50 cm⁻¹, and nine tenths below 240, in a spectrum that reaches 798 and whose widest gap runs from 705 to 793. Half is carried by free paths of over 6.1 nm, in modes that hold 0.43% of the heat capacity. Half is carried by phonons that are faster than 2.6 km/s, and half by those that live longer than 2.2 ps. These medians follow whichever modes still carry the heat, so more scattering can raise them.", "By frequency, in steps of 50 cm⁻¹ from zero, the shares of the heat are 50, 25, 10, 3, 1, 1, 1 and 3%, with 5% above 400. By branch, counted from the lowest at each wavevector, the first 6 carry 19, 22, 25, 2, 2 and 2%, and the other 54 together 28%.", "These are the 8 modes with the largest shares of the heat on this mesh of 315 wavevectors, each with its number of equivalent wavevectors, its frequency, speed and lifetime, and their joint share: branch 3 at q = (0, 0, 1/5), ×2, 44 cm⁻¹, 5.3 km/s, 5.6 ps, 4.7%; branch 3 at q = (1/9, 0, −1/45), ×2, 41 cm⁻¹, 5.5 km/s, 5.5 ps, 4.7%; branch 3 at q = (0, 1/7, 0), ×2, 44 cm⁻¹, 5.3 km/s, 3.6 ps, 3.4%; branch 1 at q = (0, 1/7, 0), ×2, 22 cm⁻¹, 2.7 km/s, 13 ps, 3.1%; branch 3 at q = (0, 1/7, 1/5), ×4, 61 cm⁻¹, 5.1 km/s, 2.2 ps, 3.0%; branch 3 at q = (1/9, 1/7, −1/45), ×4, 58 cm⁻¹, 4.9 km/s, 2.2 ps, 2.8%; branch 2 at q = (0, 1/7, 0), ×2, 27 cm⁻¹, 3.3 km/s, 6.8 ps, 2.4%; branch 2 at q = (0, 0, 1/5), ×2, 24 cm⁻¹, 3.0 km/s, 8.9 ps, 2.3%. The modes nearest Γ also stand for the longer waves that the mesh misses, so their shares, and those of the lowest frequencies, depend on the mesh. The four-phonon rates are sampled at random, so the lifetime and share of a mode that is scattered mostly that way can be far off.", "It would be 20% higher without four-phonon scattering, the same with one isotope of each element, and the same by relaxation times, which treat every collision as resisting the flow. Tunnelling between modes gives 54% of it, or 0.63 W/(m K), which is left out of the shares of the heat above. Our own correction for the longest sound waves, which phono3py's mesh samples poorly, gives 8% of the conductivity. In grains of 100 nm, whose walls scatter every phonon, it is 1.11 W/(m K), or 95% as much. Of the heat in those grains, tunnelling aside, half is carried below 58 cm⁻¹ and nine tenths below 289, and the lowest three branches carry 62%. With the bulk crystal's tunnelling, the conductivity within such a grain is 1.09 W/(m K) along a, 1.06 along b and 1.12 along c. Tunnelling isn't calculated again for the mean values without four-phonon scattering, with one isotope of each element and in grains, but is held at 0.63 W/(m K).", "By the fitted force constants, the lowest optical mode at Γ is 70 cm⁻¹, with 45% of its kinetic energy on W, 34% on Sr (31% on Sr2) and 21% on O (12% on O1); and the lowest mode of the waves that double the cell, at q = (1/2, 0, 0), is 15 cm⁻¹, with 68% of its kinetic energy on Sr (34% on Sr1 and 34% on Sr2) and 32% on O (15% on O3 and 11% on O2). Under 40 cm⁻¹ the fit can be off by tens of cm⁻¹, and can hide a weak instability.", "At 600 K its phonons are strongly damped. Heat then also shifts their frequencies, which is left out, and can change the value by a third or more.", "In its harmonic spectrum, by frozen waves, a mode at Γ or on the zone's boundary is too soft, beside the calculation's noise, to be sure of its frequency or that it's real.", "The remaining notes are on the crystal's structure and ground state.", "The crystal lies 6 meV per atom above another structure of this formula, one from the Materials Project in space group P1."]}, "run_times": {"this_property": ["Drawing of randomly displaced supercells: 2 s on 4 vCPUs (Intel Xeon).", "r²SCAN single point, 64 runs: from 8 s (80 atoms, 3 k-points) to 40 s (100 atoms, 2×2×2 k-mesh) on 16 vCPUs, summing to 17 min.", "r²SCAN single point, 10 runs (60 atoms, 4 k-points): 18 to 38 s each on 4 vCPUs (AMD EPYC), summing to 4.1 min.", "r²SCAN DFPT permittivity and Born charges with their ground state (20 atoms, 36 k-points, further k-points of its own for the field's response): 24 s on 16 vCPUs (AMD EPYC).", "phono3py and FourPhonon, phonon Boltzmann transport with three-phonon scattering and randomly sampled four-phonon processes, after a fit of force constants to given forces (20 atoms, 315 three-phonon q-points): 5.2 min on 16 vCPUs (Intel Xeon).", "Together these used 6.3 vCPU-hours."]}}